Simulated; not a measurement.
{"formula": "Zr5Zn4In", "space_group": "P4/mmm", "property": "Bader charges", "method": {"name": "r²SCAN, with Bader's analysis of the density", "program": "our DFT code", "known_error": "In our tests on over 100 crystals, our DFT code's and VASP's mean charges of an element differed by 0.01 e in the median, and by about 0.3 e at most, in perchlorates, where our DFT code's match a calculation with all the electrons."}, "notes": ["Sites are numbered by element in the order of the structure's list, and are given only where an element's atoms differ by 0.05 e or more.", "A Bader charge is not an oxidation state: in a salt it's usually smaller, and in an alloy it also counts how the atoms share the space.", "Our own script averages the atoms' charges, and gives any maximum of the density on a bond between two like atoms of a non-metal or metalloid to those atoms.", "Electrons between the atoms, as in an electride, count as an atom's unless the density has a maximum there."], "structure": {"cell": {"a": 3.277, "c": 17.773}, "sites": [["Zr", "1a", 0, 0, 0], ["Zr", "2g", 0, 0, 0.1904], ["Zr", "2g", 0, 0, 0.3843], ["Zn", "2h", 0.5, 0.5, 0.095], ["Zn", "2h", 0.5, 0.5, 0.2854], ["In", "1d", 0.5, 0.5, 0.5]], "relaxed_in": "r²SCAN", "starting_structure": "a calculated one from the Alexandria database"}, "values": {"mean_charges_e": {"Zr": 1.04, "Zn": -1.07, "In": -0.92}, "charges_of_unlike_sites_e": {"Zr1": 1.1, "Zr2": 1.1, "Zr3": 0.96}, "mean_basin_volumes_Å3": {"Zr": 17.3, "Zn": 19.7, "In": 25.7}}, "ground_state": {"method": "r²SCAN", "program": "our DFT code", "energy_above_hull_meV_per_atom": 28, "magnetic_order": "none"}, "run_times": {"this_property": ["Our DFT code, r²SCAN single point with Bader charges (10 atoms, 484 k-points): 26 s on 4 vCPUs (AMD EPYC)."]}}